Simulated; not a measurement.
{"formula": "HfP2S8", "space_group": "C2/m", "property": "relaxed structure and formation energy", "method": {"name": "r²SCAN+rVV10", "program": "dft", "known_error": "On layered crystals in our tests, it missed measured formation enthalpies by 0.08 eV per atom and volumes by 1.9% on average. Its competing phases and elements may have used any of our builds. Put on one zero, their energies agreed within 0.13 meV per atom in nine of ten, but about one magnetic run in fifty ended in another state."}, "notes": ["A learned potential took the relaxation's first steps, and DFT finished it. No distortion of lower symmetry was looked for, except any that an order of spins or orbitals brings, so the crystal may be unstable against one.", "The values with spin–orbit coupling rest on a further run, with no atom moved. All the others leave it out.", "The hull is built from a list of measured and predicted phases of these elements, in the same method. Most of those were relaxed by a learned potential and then loosely by DFT, which in a few left the potential's cell as it was.", "In our tests the cohesive energies of 22 transition metals missed by 0.4 eV per atom on average, and a compound carries its elements' errors in proportion.", "A label such as S1 counts that element's sites, in the structure's order.", "The formation energy is relative to hcp Hf, black P (measured enthalpies usually start from red P or else from white P, which lies higher) and orthorhombic S₈."], "caution": "Some of these results are doubtful; see the notes after them.", "values": {"formation_energy_eV_per_atom": -0.566, "energy_above_hull_meV_per_atom": 89, "cohesive_energy_eV_per_atom": 4.06, "band_gap_eV": 1.01, "gap_is_direct": false, "least_direct_gap_eV": 1.09, "density_g_per_cm3": 3.12, "volume_Å3_per_atom": 24.04, "magnetic_order": "none", "formation_energy_with_spin_orbit_eV_per_atom": -0.565, "band_gap_with_spin_orbit_eV": 1.01, "least_direct_gap_with_spin_orbit_eV": 1.09, "dimensions_of_bonding": 2, "is_polar": false, "nearest_neighbours_Å": {"P–S": 2.01, "S–S": 2.1, "Hf–S": 2.52}, "neighbours": {"Hf": "6 S (4 at 2.52 and 2 at 2.60 Å) [HfS₆ octahedron, angles 82 to 98°]", "P": "4 S (1 at 2.01, 2 at 2.04 and 1 at 2.14 Å)", "S1": "1 P at 2.01 Å and 1 Hf at 2.60 Å (P–S–Hf 118°)", "S2": "1 S at 2.10 Å and 1 P at 2.14 Å (S–S–P 102°)", "S3": "1 P at 2.04 Å and 1 Hf at 2.52 Å (P–S–Hf 84°)"}, "lowest_mixture_of_other_formulas": [{"formula": "HfP2S7", "space_group": "Fddd", "share_of_atoms": 0.909, "formation_energy_eV_per_atom": -0.721, "structure_is_by_analogy": true}, {"formula": "S", "share_of_atoms": 0.091}], "energy_above_that_mixture_meV_per_atom": 89}, "structure": {"cell": {"a": 9.257, "b": 10.051, "c": 5.706, "beta": 94.97}, "sites": [["Hf", "2a", 0, 0, 0], ["P", "4i", 0.2213, 0, 0.436], ["S", "4i", 0.2383, 0, 0.7901], ["S", "4i", 0.439, 0, 0.3355], ["S", "8j", 0.1253, 0.1649, 0.2822]], "relaxed_in": "r²SCAN+rVV10", "before_relaxation": {"source": "a calculated one from the Alexandria database", "space_group": "C2/m", "cell": {"a": 9.311, "b": 11.417, "c": 5.798, "beta": 94.72}, "sites": [["Hf", "2a", 0, 0, 0], ["P", "4i", 0.2224, 0, 0.4323], ["S", "4i", 0.2366, 0, 0.7826], ["S", "4i", 0.4406, 0, 0.337], ["S", "8j", 0.1274, 0.1455, 0.2771]]}}, "notes_on_the_results": {"notes": ["Through its 6 S, Hf shares edges with 2 P, and corners with 2 P. Through its 4 S, P shares an edge with 1 Hf, and a corner with 1 Hf.", "The strongest bonds, judged by their lengths, form layers, and the shortest contact between those is S–S at 3.63 Å.", "Another structure of this formula, one built by analogy with a form of NbP₂S₈, in space group P-4n2, lies 86 meV per atom below the crystal. That structure has a formation energy of −0.652 eV per atom and 25.1 Å³ per atom, and is listed with 44 atoms in its primitive cell. On its own mesh of k-points, that structure's gap is 1.9 eV in r²SCAN+rVV10.", "No moments survive from a start with parallel spins.", "The band gap is indirect, from the zone-boundary point k = (0, 0, 0.5) to the zone-boundary point k = (0, 1, 0.5). The least direct gap lies at the zone-boundary point k = (0, 0, 0.5). Here k is in the reciprocal axes of the conventional cell.", "At its size, the gap in r²SCAN+rVV10 is typically 20 to 40% too narrow, by our tests, and can be under half the real one."]}, "run_times": {"relaxation_and_ground_state": ["The learned potential PET-MAD, first guess at the structure, which DFT may not use (11 atoms): 10 s on 4 vCPUs (Intel Xeon).", "r²SCAN+rVV10 single point, 2 runs (11 atoms): 13 s (36 k-points, spin-polarised) and 22 s (24 k-points) on 4 vCPUs.", "r²SCAN+rVV10 relaxation, 2 runs (11 atoms): 10 s (160 k-points, 2 steps) and 12 s (36 k-points, 9 steps) on 16 vCPUs (AMD EPYC).", "r²SCAN+rVV10 single point with band energies (11 atoms, 36 k-points, bands at 85 k-points): 10 s on 16 vCPUs (AMD EPYC).", "r²SCAN+rVV10 single point with band energies (11 atoms, 36 k-points, bands at 10 k-points): 10 s on 4 vCPUs (AMD EPYC).", "r²SCAN+rVV10+SOC single point with band energies (11 atoms, 24 k-points, bands at 9 k-points): 8 s on 16 vCPUs (AMD EPYC).", "Together these used 14 vCPU-minutes."]}}